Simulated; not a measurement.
{"formula": "LaSbO4", "space_group": "P2_1/c", "property": "surface energy and band edges", "of": {"face": "(1 1 -2)", "termination": "half a plane of O, with O at 1.05 Å, 2 O at 1.52 Å, half a plane of O at 1.72 Å and Sb2O at 1.96 Å beneath it as cut"}, "method": {"name": "r²SCAN on a slab, with HSE06 for the band edges that are marked so", "program": "our DFT code", "known_error": "In our tests on ten faces, ionisation energies were on average 0.4 eV off in HSE06 and 0.8 in r²SCAN, and up to 1.1 and 1.7 too low (MgO), and seven faces' affinities 0.3 and 0.4 eV off on average, and up to 0.9 and 1.2; the surface energy is untested."}, "notes": ["The band edges are the crystal's own, and leave out the face's states in the gap.", "The cut isn't flat, but goes round some atoms.", "The cut breaks 13.9 La–O (2.39 to 3.22 Å) and 4.0 Sb–O (2.04 to 2.05 Å) bonds per nm², for the two new faces together.", "The slab is bare and stoichiometric. A learned potential (PET-OMat) chose its cut and starting positions, from which r²SCAN relaxed it, with its middle held. A reconstruction may have been missed.", "The values leave out spin–orbit coupling.", "The remaining notes are on the crystal's structure and ground state.", "The gap in r²SCAN is typically 20 to 30% too narrow, by our tests."], "caution": "Some of these results are doubtful; see the notes after them.", "structure": {"cell": {"a": 5.421, "b": 5.095, "c": 13.672, "beta": 109.52}, "sites": [["La", "4e", 0.1553, 0.1994, 0.1638], ["Sb", "4e", 0.4189, 0.2485, 0.4306], ["O", "4e", 0.0877, 0.1244, 0.333], ["O", "4e", 0.2563, 0.5638, 0.4722], ["O", "4e", 0.3632, 0.0714, 0.5552], ["O", "4e", 0.4948, 0.1045, 0.8136]], "relaxed_in": "r²SCAN", "starting_structure": "a calculated one from the Materials Project", "slab": {"atoms": 120, "thickness_A": 17.6, "surface_cell": {"a": 7.44, "b": 13.88, "gamma": 101.9}}}, "values": {"surface_energy_J_per_m2": 0.87, "ionisation_energy_eV": 7.18, "electron_affinity_eV": 3.29, "ionisation_energy_hse06_eV": 7.94, "electron_affinity_hse06_eV": 2.98, "gap_at_face_eV": 3.37, "filled_surface_states_above_valence_top_eV": 0.42, "empty_surface_states_below_conduction_bottom_eV": 0.1, "tensile_surface_stress_averaged_over_directions_N_per_m": 1.8, "outer_atoms_move_out_from_slab_middle_A": {"O": -1.77}}, "ground_state": {"method": "r²SCAN", "program": "our DFT code", "energy_above_hull_meV_per_atom": 0, "magnetic_order": "none"}, "notes_on_the_results": {"notes": ["Relaxing moves O atoms by up to 2.5 Å, so the values are of a face that has rearranged, and may no longer end as it was cut.", "Another cut of this face, which the learned potential puts about as low or lower, wasn't calculated to the end or failed a check.", "The remaining notes are on the crystal's structure and ground state.", "Only estimates put some other structures of this formula higher, so one may still be lower. They rest partly on a stored DFT result in ABINIT's r²SCAN, shifted by a fit to the scale of our DFT code's r²SCAN, and partly on a structure that a learned potential relaxed, and DFT didn't."]}, "run_times": {"this_property": ["The learned potential PET-OMat, first guess at the structure, which DFT may not use (24 atoms): 15 s on 4 vCPUs (AMD EPYC).", "The learned potential PET-OMat, screening and relaxations of candidate slabs, 3 runs (at most 128 atoms): from 61 s (1 face) to 9.5 min (13 faces) on 16 vCPUs, summing to 14 min.", "Our DFT code, r²SCAN relaxation in a fixed cell, 7 runs (cell with vacuum): from 17 s (24 atoms, 12 k-points, 7 steps) to 97 s (120 atoms, 6 k-points, 6 steps) on 16 vCPUs (AMD EPYC), summing to 6.7 min.", "Our DFT code, r²SCAN single point, 8 runs (cell with vacuum): from 18 s (72 atoms, 2 k-points) to 58 s (120 atoms, 6 k-points) on 16 vCPUs (AMD EPYC), summing to 4.3 min.", "Our DFT code, r²SCAN single point, 5 runs (24 atoms): from 16 s (40 k-points) to 25 s (16 k-points, cell with vacuum) on 4 vCPUs (AMD EPYC), summing to 97 s.", "Our DFT code, r²SCAN single point with band energies, 3 runs (cell with vacuum): from 54 s (48 atoms, 16 k-points, bands at 28 k-points) to 2.9 min (120 atoms, 6 k-points, bands at 17 k-points) on 16 vCPUs (AMD EPYC), summing to 5.8 min.", "Our DFT code, r²SCAN single point with band energies (24 atoms, 18 k-points, bands at 1 k-point): 12 s on 4 vCPUs (AMD EPYC).", "Our DFT code, HSE06 single point (24 atoms, 18 k-points): 17 s on 16 vCPUs (AMD EPYC).", "Our DFT code, HSE06 single point, 3 runs (cell with vacuum): from 24 s (24 atoms, 9 k-points) to 1.7 min (72 atoms, 3 k-points) on 16 vCPUs (AMD EPYC), summing to 3.6 min.", "Together these used 9.4 vCPU-hours.", "These runs were for 4 cuts of its faces together."]}}